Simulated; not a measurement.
{"formula": "RbPdHBr6", "space_group": "P-1", "property": "band gap", "method": {"name": "HSE06, without phonons or spin–orbit coupling, but for the values that name the coupling", "program": "dft", "known_error": "In our tests on nine compounds of Pd, Pt or Ir without moments, none an oxide, fluoride or chloride, HSE06 missed the measured gap by 0.3 eV on average, either way."}, "notes": ["HSE06's band edges were sought on its k-mesh, at points where the ground state's bands lie at or near their edges, and where its own levels pointed to a narrower gap. So a place that symmetry doesn't fix is usually taken from those bands, and is only rough.", "Coordinates of k are in the reciprocal axes of the conventional cell."], "structure": {"cell": {"a": 6.298, "b": 6.482, "c": 7.858, "alpha": 105.1, "beta": 107.61, "gamma": 109.35}, "sites": [["Rb", "1a", 0, 0, 0], ["Pd", "1g", 0, 0.5, 0.5], ["H", "1h", 0.5, 0.5, 0.5], ["Br", "2i", 0.0852, 0.5889, 0.2302], ["Br", "2i", 0.2744, 0.2983, 0.5295], ["Br", "2i", 0.3606, 0.8839, 0.7466]], "relaxed_in": "r²SCAN+rVV10", "starting_structure": "a calculated one from the Alexandria database"}, "values": {"band_gap_eV": 1.36, "gap_type": "indirect", "valence_top_at": "near k = (0.19, −0.19, 0.48)", "conduction_bottom_at": "zone-boundary point k = (0.5, 0, 0)", "least_direct_gap_eV": 1.49, "least_direct_gap_at": "near k = (0.41, −0.39, 0.01)", "band_gap_with_spin_orbit_eV": 1.36}, "ground_state": {"method": "r²SCAN+rVV10", "program": "dft", "energy_above_hull_meV_per_atom": 56, "band_gap_eV": 0.69, "magnetic_order": "none"}, "notes_on_the_results": {"notes": ["Spin–orbit coupling doesn't change the gap in r²SCAN on this structure, and so is taken not to change HSE06's."]}, "run_times": {"this_property": ["HSE06 single point with band energies (9 atoms, 75 k-points, bands at 15 k-points): 21 s on 32 vCPUs (Intel Xeon).", "r²SCAN single point (9 atoms, 36 k-points): 12 s on 4 vCPUs (Intel Xeon).", "r²SCAN single point (9 atoms, 175 k-points): 16 s on 16 vCPUs (Intel Xeon).", "r²SCAN single point with band energies, 3 runs (9 atoms, 100 k-points): from 8 s (bands at 30 k-points) to 19 s (bands at 294 k-points) on 16 vCPUs (Intel Xeon), summing to 45 s.", "r²SCAN+SOC single point with band energies (9 atoms, 72 k-points, with a search for the band edges over many further k-points): 17 s on 16 vCPUs (Intel Xeon).", "Together these used 33 vCPU-minutes.", "Of these, the runs added for a study of the band edges with spin–orbit coupling (methods run: r²SCAN, r²SCAN+SOC) used 22 vCPU-minutes.", "A calculation may also rest on runs that weren't added for it."]}}